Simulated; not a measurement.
{"formula": "Sr2Ca2Bi2O", "space_group": "I4/mmm", "property": "electric field gradients and quadrupole couplings", "method": {"name": "r²SCAN+rVV10", "program": "dft", "known_error": "In our tests on 74 crystals, 83 quadrupole couplings of various elements lay typically 10% from the measured ones, and within 25% four times in five, though small ones can be far off."}, "notes": ["The gradients are for atoms at rest. Vzz is the tensor's principal value of largest size. A coupling is the size of eQVzz/h, for the isotope's tabulated quadrupole moment Q (Stone, IAEA, INDC(NDS)-0833, 2021, and for Bi arXiv:2503.19488). The gradients are calculated with harder PAW data than usual, which can change the gradients at elements other than Bi by about a tenth.", "Spin–orbit coupling is left out, which can move the gradients at and beside Bi. In our tests it moved some heavy elements' by next to nothing, and Bi's in Bi₂Se₃ by over half.", "The remaining notes are on the crystal's structure and ground state.", "Without spin–orbit coupling, the gap in r²SCAN+rVV10 of a compound of Pb, Bi or Po can be far wider than the real one, as it is in PbTe and Bi₂Te₃.", "With spin–orbit coupling a gap in r²SCAN+rVV10 is usually too narrow, so it needn't be nearer the real one than the gap without."], "values": {"sites": {"Sr": {"Vzz_1e21_V_per_m2": -0.36, "asymmetry": 0.0, "isotope": "87Sr", "quadrupole_coupling_size_MHz": 2.64, "highest_NQR_line_MHz": 0.441}, "Ca": {"Vzz_1e21_V_per_m2": -4.01, "asymmetry": 0.08, "isotope": "43Ca", "quadrupole_coupling_size_MHz": 3.96, "highest_NQR_line_MHz": 0.847}, "Bi": {"Vzz_1e21_V_per_m2": 2.08, "asymmetry": 0.0, "Vzz_axis": "along c (towards a neighbouring Sr)", "isotope": "209Bi", "quadrupole_coupling_size_MHz": 21.2, "highest_NQR_line_MHz": 3.54}, "O": {"Vzz_1e21_V_per_m2": 1.66, "asymmetry": 0.0, "isotope": "17O", "quadrupole_coupling_size_MHz": 1.03, "highest_NQR_line_MHz": 0.308}}}, "structure": {"cell": {"a": 4.817, "c": 17.079}, "sites": [["Sr", "4e", 0, 0, 0.1641], ["Ca", "4c", 0, 0.5, 0], ["Bi", "4e", 0, 0, 0.3653], ["O", "2a", 0, 0, 0]], "relaxed_in": "r²SCAN+rVV10", "starting_structure": "a calculated one, made by putting other elements into a structure from the Materials Project or the Crystallography Open Database and relaxing it with the learned potential PET-OMat"}, "ground_state": {"method": "r²SCAN+rVV10", "program": "dft", "energy_above_hull_meV_per_atom": 0, "magnetic_order": "none"}, "notes_on_the_results": {"notes": ["By Löwdin's projections, Bi's p orbital along the axis of Vzz holds 1.37 electrons, and the two across it 1.36 each on average. These counts move charge from anions to cations, so they compare only between sites with like neighbours, and to about 0.03 electron. In our tests an imbalance of under 0.2 electron followed the gradient poorly."]}, "run_times": {"this_property": ["r²SCAN+rVV10 single point with electric field gradients (7 atoms, 243 k-points, 800 eV cutoff): 30 s on 4 vCPUs (AMD EPYC).", "r²SCAN+rVV10 single point (7 atoms, 243 k-points): 10 s on 4 vCPUs (AMD EPYC).", "Together these used 2.7 vCPU-minutes."]}}